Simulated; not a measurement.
{"formula": "EuRu2As2", "space_group": "I4/mmm", "property": "optical response and colour of a metal", "method": {"name": "r²SCAN", "program": "dft", "known_error": "In our tests on 21 metals, its reflectance near 633 nm missed the measured one by 4 percentage points in the median, but by 19 to 28 in copper, TiN and AuAl₂, and in an earlier test by 38 in VN."}, "notes": ["The spectrum is that of independent particles, without local fields or spin–orbit coupling. The free electrons' damping isn't calculated, but taken as 0.1 eV. The transitions between bands are smeared by 0.1 eV, and their lifetimes, which would smooth peaks and dips, are left out.", "A reflectance is a flat surface's at normal incidence, and the colour is that of its mirror reflection in daylight. They and ε are means over polarisations. The film is free-standing and has that mean ε, and the sunlight is AM1.5G. The sphere is far smaller than the wavelength, and a value for a range is a mean over photon energy.", "These are the figures of the magnetic order that is given, and can change much with that order. The plasma energy and colour can be far off if the moments are false. r²SCAN misplaces the f levels of Eu, so the transitions from or to them are unreliable.", "The lowest plasmon is taken as the first energy at which ε₁ rises through zero with an ε₂ under 2, or under 5 if that zero is sharp. The strongest peak of energy loss can lie far higher. Over 8 eV ε₁ often grazes zero, so the plasmon can be many eV wide, and another zero could have counted. Its energy hasn't been tested against measurement.", "The remaining notes are on the crystal's structure and ground state.", "r²SCAN puts Eu's filled 4f levels too high, which narrows the gap of a compound of divalent Eu or closes it, and its volume can be 5% too small.", "r²SCAN can choose the wrong magnetic order in a metal."], "values": {"unscreened_plasma_energy_of_free_electrons_eV": 3.39, "least_unscreened_plasma_energy_over_polarisations_eV": 3.05, "polarisation_of_plasmon_and_onset": "along c", "lowest_plasmon_eV": 15.91, "interband_onset_eV": null, "reflectance_percent": {"450 nm": 47, "550 nm": 45, "633 nm": 45, "650 nm": 45}, "permittivity_at_633_nm": {"ε1": 5.1, "ε2": 15}, "interband_ε2": {"0.5 eV": 27, "0.75 eV": 28, "1 eV": 18, "1.25 eV": 18, "1.5 eV": 19, "2 eV": 15, "3 eV": 10, "5 eV": 8.3}, "colour_CIELAB": {"L*": 73, "a*": 0, "b*": -1, "C*": 1}, "sunlight_absorbed_by_an_opaque_piece_percent": 51, "daylight_through_a_10_nm_film_percent": 29, "width_of_hyperbolic_range_eV": 0.0, "absorption_of_a_small_sphere_in_water_um2_per_um3": {"400 to 700 nm": 17, "700 to 1350 nm": 6.6}, "mean_interband_ε2_from_800_to_2500_nm": 21}, "structure": {"cell": {"a": 4.172, "c": 10.804}, "sites": [["Eu", "2a", 0, 0, 0], ["Ru", "4d", 0, 0.5, 0.25], ["As", "4e", 0, 0, 0.3627]], "relaxed_in": "r²SCAN", "starting_structure": "a calculated one from the Materials Project"}, "ground_state": {"method": "r²SCAN", "program": "dft", "energy_above_hull_meV_per_atom": 0, "magnetic_order": "ferromagnetic"}, "notes_on_the_results": {"notes": ["The free electrons' plasma energy is 3.39 eV (3.0 across c and 4.0 along c). The plasmon is given for light polarised along c, where the crystal conducts best. That polarisation's ε₁ first rises through zero at 1.81 eV, but with an ε₂ of 10 that is too damped to count as a plasmon. The lowest zero that is sharp, or has little loss, is the plasmon at 15.91 eV.", "Up to 8 eV, the mean ε₂ of the transitions between bands has a local peak of 9.8 at 4.5 eV. For light polarised along c, the ε₂ of the transitions between bands is already over 1 at 0.3 eV, the lowest energy that is looked at, so no onset is given. A clear window, in which it stays under 1 just above the plasmon, is looked for only where the plasmon lies under 5 eV.", "At 633 nm, depending on the polarisation, it reflects 47% across c and 40% along c, a contrast of 6 points by the unrounded values.", "Between 0.5 and 5 eV, a small sphere of it in water absorbs with its most prominent peak at 3.40 eV, where its cross-section for each volume is 30 μm² per μm³ and ε is −0.45 + 8.6i for the polarisation that absorbs most. By 5 eV that cross-section has risen further, to 46. The sphere's plasmon needs ε₁ near −3.5 and a small ε₂.", "From 6.16 eV to 8 eV, the highest that is looked at, ε₁ is negative for one polarisation and positive for another, and that is the widest of several such stretches. But to count as hyperbolic it has to be larger in size than ε₂ in both, and no such range is 0.05 eV wide. Within that stretch it comes nearest at 7.75 eV, where ε is 1.1 + 6.4i across c and −1.3 + 7.2i along c."]}, "run_times": {"this_property": ["r²SCAN single point with independent-particle optics (5 atoms, 1,152 k-points, 50 empty bands, spin-polarised): 36 min on 4 vCPUs (AMD EPYC)."]}}